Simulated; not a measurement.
{"series": "On the fivefold site of the (01-12) face of a trifluoride of corner-sharing octahedra, a metal atom takes 3 H in exchange for the surface's halide", "what_changes": "the compound", "about": "These values are gathered from the members' own records, and the series may have further members that aren't given here. A pair of members is compared in the methods that have both. The methods disagree on it if two put it in opposite orders, each by more than any stated margin, and it's otherwise too close to tell if one is within that margin. Signs are counted likewise. A percentage is null where the mean size is within the margin. Agreement between methods doesn't show that they're right.", "quantities": [{"quantity": "the energy to take up the last ligand from its acid, in eV", "methods_and_checks": ["A model of a step in thermal atomic layer etching. Materials and reagents are varied systematically, so this pair needn't be a known or workable etch. Each value is the energy of its equation's right side less the left, so a large positive one is a very unfavourable step. What isn't in square brackets is a gas. Each gas is the one written molecule, though some would condense or form dimers, as those of Al and Ga do strongly. Plane-wave PAW DFT, with no zero-point terms. Learned potentials proposed the structures, r²SCAN+rVV10 converged them, and any other method is a single point on those. RPBE has no dispersion term, so can put a state that dispersion binds, as it does a large adsorbed molecule, far too high. This sort missed our check against the temperatures at which chlorosilanes and TiCl₄ begin to etch fluoride powders, which tests only an order. Over 17 cases, the energy of an atom's whole removal from one flat face in r²SCAN+rVV10 put 28 of 38 like pairs (74%) in the measured order, where the mark was 75% and chance gives 50%. Those cases rest on seven slabs, and no other ligand or sort of surface was tested. With two or more ligands on the atom, one search alone can miss a far lower form. "], "members": [{"member": "AlF₃", "note": "[Al with 2 H] + H₂ → [Al with 3 H] + HF. With 2 H, a form with a ligand on a neighbouring atom may lie lower. With 2 H, 1 H lies under the surface, and no way there was calculated. So that state's energy isn't that of binding on top. With 3 H, a form with a ligand on a neighbouring atom may lie lower. With 3 H, 1 H lies under the surface, and no way there was calculated. So that state's energy isn't that of binding on top.", "r²SCAN+rVV10": 2.38, "HSE06-D3(BJ)": 2.1, "rev-vdW-DF2": 2.17, "RPBE": 1.86, "ωB97M-V": 2.3}, {"member": "GaF₃", "note": "[Ga with 2 H] + H₂ → [Ga with 3 H] + HF. By a learned potential, the surface with 3 H on its Ga atom and 3 F fewer is metastable by about 3.1 eV.", "r²SCAN+rVV10": 1.4, "HSE06-D3(BJ)": 1.12, "rev-vdW-DF2": 1.13, "RPBE": 0.83, "ωB97M-V": 1.34}], "agreement": {"margin": 0.03, "all methods but RPBE": {"on_each_member's_sign": {"agree": 2, "disagree": 0}, "on_each_pair's_order": {"agree": 1, "disagree": 0}}, "all methods": {"on_each_member's_sign": {"agree": 2, "disagree": 0}, "on_each_pair's_order": {"agree": 1, "disagree": 0}}, "HSE06-D3(BJ) against r²SCAN+rVV10": {"on_each_member's_sign": {"agree": 2, "disagree": 0}, "on_each_pair's_order": {"agree": 1, "disagree": 0}, "mean_difference": -0.28, "mean_absolute_difference_as_percent_of_the_mean_size": 14.8, "mean_absolute_difference_in_changes_between_members_as_percent_of_their_mean_size": 0.0}, "rev-vdW-DF2 against r²SCAN+rVV10": {"on_each_member's_sign": {"agree": 2, "disagree": 0}, "on_each_pair's_order": {"agree": 1, "disagree": 0}, "mean_difference": -0.24, "mean_absolute_difference_as_percent_of_the_mean_size": 12.7, "mean_absolute_difference_in_changes_between_members_as_percent_of_their_mean_size": 6.1}, "ωB97M-V against r²SCAN+rVV10": {"on_each_member's_sign": {"agree": 2, "disagree": 0}, "on_each_pair's_order": {"agree": 1, "disagree": 0}, "mean_difference": -0.07, "mean_absolute_difference_as_percent_of_the_mean_size": 3.7, "mean_absolute_difference_in_changes_between_members_as_percent_of_their_mean_size": 2.0}, "RPBE against r²SCAN+rVV10": {"on_each_member's_sign": {"agree": 2, "disagree": 0}, "on_each_pair's_order": {"agree": 1, "disagree": 0}, "mean_difference": -0.545, "mean_absolute_difference_as_percent_of_the_mean_size": 28.8, "mean_absolute_difference_in_changes_between_members_as_percent_of_their_mean_size": 5.1}}}, {"quantity": "the energy for the atom to leave with its ligands, in eV", "methods_and_checks": ["A model of a step in thermal atomic layer etching. Materials and reagents are varied systematically, so this pair needn't be a known or workable etch. Each value is the energy of its equation's right side less the left, so a large positive one is a very unfavourable step. What isn't in square brackets is a gas. Each gas is the one written molecule, though some would condense or form dimers, as those of Al and Ga do strongly. Plane-wave PAW DFT, with no zero-point terms. Learned potentials proposed the structures, r²SCAN+rVV10 converged them, and any other method is a single point on those. RPBE has no dispersion term, so can put a state that dispersion binds, as it does a large adsorbed molecule, far too high. This sort missed our check against the temperatures at which chlorosilanes and TiCl₄ begin to etch fluoride powders, which tests only an order. Over 17 cases, the energy of an atom's whole removal from one flat face in r²SCAN+rVV10 put 28 of 38 like pairs (74%) in the measured order, where the mark was 75% and chance gives 50%. Those cases rest on seven slabs, and no other ligand or sort of surface was tested. With two or more ligands on the atom, one search alone can miss a far lower form. "], "members": [{"member": "AlF₃", "note": "[Al with 3 H] → [vacancy] + AlH₃. With 3 H, a form with a ligand on a neighbouring atom may lie lower. With 3 H, 1 H lies under the surface, and no way there was calculated. So that state's energy isn't that of binding on top. In r²SCAN+rVV10 the vacancy can heal by 0.7 eV.", "r²SCAN+rVV10": 3.92, "HSE06-D3(BJ)": 3.78, "rev-vdW-DF2": 3.41, "RPBE": 2.46, "ωB97M-V": 3.68}, {"member": "GaF₃", "note": "[Ga with 3 H] → [vacancy] + GaH₃. By a learned potential, the surface with 3 H on its Ga atom and 3 F fewer is metastable by about 3.1 eV. In r²SCAN+rVV10 the vacancy can heal by 1.1 eV.", "r²SCAN+rVV10": 2.53, "HSE06-D3(BJ)": 2.31, "rev-vdW-DF2": 2.15, "RPBE": 1.17, "ωB97M-V": 2.27}], "agreement": {"margin": 0.03, "all methods but RPBE": {"on_each_member's_sign": {"agree": 2, "disagree": 0}, "on_each_pair's_order": {"agree": 1, "disagree": 0}}, "all methods": {"on_each_member's_sign": {"agree": 2, "disagree": 0}, "on_each_pair's_order": {"agree": 1, "disagree": 0}}, "HSE06-D3(BJ) against r²SCAN+rVV10": {"on_each_member's_sign": {"agree": 2, "disagree": 0}, "on_each_pair's_order": {"agree": 1, "disagree": 0}, "mean_difference": -0.18, "mean_absolute_difference_as_percent_of_the_mean_size": 5.6, "mean_absolute_difference_in_changes_between_members_as_percent_of_their_mean_size": 5.8}, "rev-vdW-DF2 against r²SCAN+rVV10": {"on_each_member's_sign": {"agree": 2, "disagree": 0}, "on_each_pair's_order": {"agree": 1, "disagree": 0}, "mean_difference": -0.445, "mean_absolute_difference_as_percent_of_the_mean_size": 13.8, "mean_absolute_difference_in_changes_between_members_as_percent_of_their_mean_size": 9.4}, "ωB97M-V against r²SCAN+rVV10": {"on_each_member's_sign": {"agree": 2, "disagree": 0}, "on_each_pair's_order": {"agree": 1, "disagree": 0}, "mean_difference": -0.25, "mean_absolute_difference_as_percent_of_the_mean_size": 7.8, "mean_absolute_difference_in_changes_between_members_as_percent_of_their_mean_size": 1.4}, "RPBE against r²SCAN+rVV10": {"on_each_member's_sign": {"agree": 2, "disagree": 0}, "on_each_pair's_order": {"agree": 1, "disagree": 0}, "mean_difference": -1.41, "mean_absolute_difference_as_percent_of_the_mean_size": 43.7, "mean_absolute_difference_in_changes_between_members_as_percent_of_their_mean_size": 7.2}}}, {"quantity": "the energy of the whole removal from this site, in eV", "methods_and_checks": ["A model of a step in thermal atomic layer etching. Materials and reagents are varied systematically, so this pair needn't be a known or workable etch. Each value is the energy of its equation's right side less the left, so a large positive one is a very unfavourable step. What isn't in square brackets is a gas. Each gas is the one written molecule, though some would condense or form dimers, as those of Al and Ga do strongly. Plane-wave PAW DFT, with no zero-point terms. Learned potentials proposed the structures, r²SCAN+rVV10 converged them, and any other method is a single point on those. RPBE has no dispersion term, so can put a state that dispersion binds, as it does a large adsorbed molecule, far too high. This sort missed our check against the temperatures at which chlorosilanes and TiCl₄ begin to etch fluoride powders, which tests only an order. Over 17 cases, the energy of an atom's whole removal from one flat face in r²SCAN+rVV10 put 28 of 38 like pairs (74%) in the measured order, where the mark was 75% and chance gives 50%. Those cases rest on seven slabs, and no other ligand or sort of surface was tested. With two or more ligands on the atom, one search alone can miss a far lower form. "], "members": [{"member": "AlF₃", "note": "[surface] + 3 H₂ → [vacancy] + AlH₃ + 3 HF. In r²SCAN+rVV10 the vacancy can heal by 0.7 eV.", "r²SCAN+rVV10": 11.04, "HSE06-D3(BJ)": 10.05, "rev-vdW-DF2": 9.87, "RPBE": 8.04, "ωB97M-V": 10.51}, {"member": "GaF₃", "note": "[surface] + 3 H₂ → [vacancy] + GaH₃ + 3 HF. In r²SCAN+rVV10 the vacancy can heal by 1.1 eV.", "r²SCAN+rVV10": 6.71, "HSE06-D3(BJ)": 5.75, "rev-vdW-DF2": 5.58, "RPBE": 3.93, "ωB97M-V": 6.2}], "agreement": {"margin": 0.03, "all methods but RPBE": {"on_each_member's_sign": {"agree": 2, "disagree": 0}, "on_each_pair's_order": {"agree": 1, "disagree": 0}}, "all methods": {"on_each_member's_sign": {"agree": 2, "disagree": 0}, "on_each_pair's_order": {"agree": 1, "disagree": 0}}, "HSE06-D3(BJ) against r²SCAN+rVV10": {"on_each_member's_sign": {"agree": 2, "disagree": 0}, "on_each_pair's_order": {"agree": 1, "disagree": 0}, "mean_difference": -0.975, "mean_absolute_difference_as_percent_of_the_mean_size": 11.0, "mean_absolute_difference_in_changes_between_members_as_percent_of_their_mean_size": 0.7}, "rev-vdW-DF2 against r²SCAN+rVV10": {"on_each_member's_sign": {"agree": 2, "disagree": 0}, "on_each_pair's_order": {"agree": 1, "disagree": 0}, "mean_difference": -1.15, "mean_absolute_difference_as_percent_of_the_mean_size": 13.0, "mean_absolute_difference_in_changes_between_members_as_percent_of_their_mean_size": 0.9}, "ωB97M-V against r²SCAN+rVV10": {"on_each_member's_sign": {"agree": 2, "disagree": 0}, "on_each_pair's_order": {"agree": 1, "disagree": 0}, "mean_difference": -0.52, "mean_absolute_difference_as_percent_of_the_mean_size": 5.9, "mean_absolute_difference_in_changes_between_members_as_percent_of_their_mean_size": 0.5}, "RPBE against r²SCAN+rVV10": {"on_each_member's_sign": {"agree": 2, "disagree": 0}, "on_each_pair's_order": {"agree": 1, "disagree": 0}, "mean_difference": -2.89, "mean_absolute_difference_as_percent_of_the_mean_size": 32.6, "mean_absolute_difference_in_changes_between_members_as_percent_of_their_mean_size": 5.1}}}, {"quantity": "the energy of the whole removal from the bulk crystal, in eV", "methods_and_checks": ["A model of a step in thermal atomic layer etching. Materials and reagents are varied systematically, so this pair needn't be a known or workable etch. Each value is the energy of its equation's right side less the left, so a large positive one is a very unfavourable step. What isn't in square brackets is a gas. Each gas is the one written molecule, though some would condense or form dimers, as those of Al and Ga do strongly. Plane-wave PAW DFT, with no zero-point terms. Learned potentials proposed the structures, r²SCAN+rVV10 converged them, and any other method is a single point on those. RPBE has no dispersion term, so can put a state that dispersion binds, as it does a large adsorbed molecule, far too high. This sort missed our check against the temperatures at which chlorosilanes and TiCl₄ begin to etch fluoride powders, which tests only an order. Over 17 cases, the energy of an atom's whole removal from one flat face in r²SCAN+rVV10 put 28 of 38 like pairs (74%) in the measured order, where the mark was 75% and chance gives 50%. Those cases rest on seven slabs, and no other ligand or sort of surface was tested. With two or more ligands on the atom, one search alone can miss a far lower form. "], "members": [{"member": "AlF₃", "note": "[Al's share of the crystal] + 3 H₂ → AlH₃ + 3 HF.", "r²SCAN+rVV10": 8.78, "HSE06-D3(BJ)": 7.95, "rev-vdW-DF2": 7.94, "RPBE": 6.61, "ωB97M-V": 8.31}, {"member": "GaF₃", "note": "[Ga's share of the crystal] + 3 H₂ → GaH₃ + 3 HF.", "r²SCAN+rVV10": 4.88, "HSE06-D3(BJ)": 4.05, "rev-vdW-DF2": 4.06, "RPBE": 2.79, "ωB97M-V": 4.4}], "agreement": {"margin": 0.03, "all methods but RPBE": {"on_each_member's_sign": {"agree": 2, "disagree": 0}, "on_each_pair's_order": {"agree": 1, "disagree": 0}}, "all methods": {"on_each_member's_sign": {"agree": 2, "disagree": 0}, "on_each_pair's_order": {"agree": 1, "disagree": 0}}, "HSE06-D3(BJ) against r²SCAN+rVV10": {"on_each_member's_sign": {"agree": 2, "disagree": 0}, "on_each_pair's_order": {"agree": 1, "disagree": 0}, "mean_difference": -0.83, "mean_absolute_difference_as_percent_of_the_mean_size": 12.2, "mean_absolute_difference_in_changes_between_members_as_percent_of_their_mean_size": 0.0}, "rev-vdW-DF2 against r²SCAN+rVV10": {"on_each_member's_sign": {"agree": 2, "disagree": 0}, "on_each_pair's_order": {"agree": 1, "disagree": 0}, "mean_difference": -0.83, "mean_absolute_difference_as_percent_of_the_mean_size": 12.2, "mean_absolute_difference_in_changes_between_members_as_percent_of_their_mean_size": 0.5}, "ωB97M-V against r²SCAN+rVV10": {"on_each_member's_sign": {"agree": 2, "disagree": 0}, "on_each_pair's_order": {"agree": 1, "disagree": 0}, "mean_difference": -0.475, "mean_absolute_difference_as_percent_of_the_mean_size": 7.0, "mean_absolute_difference_in_changes_between_members_as_percent_of_their_mean_size": 0.3}, "RPBE against r²SCAN+rVV10": {"on_each_member's_sign": {"agree": 2, "disagree": 0}, "on_each_pair's_order": {"agree": 1, "disagree": 0}, "mean_difference": -2.13, "mean_absolute_difference_as_percent_of_the_mean_size": 31.2, "mean_absolute_difference_in_changes_between_members_as_percent_of_their_mean_size": 2.1}}}, {"quantity": "the energy to take up the last ligand from another reagent, in eV", "methods_and_checks": ["A model of a step in thermal atomic layer etching. Materials and reagents are varied systematically, so this pair needn't be a known or workable etch. Each value is the energy of its equation's right side less the left, so a large positive one is a very unfavourable step. What isn't in square brackets is a gas. Each gas is the one written molecule, though some would condense or form dimers, as those of Al and Ga do strongly. Plane-wave PAW DFT, with no zero-point terms. Learned potentials proposed the structures, r²SCAN+rVV10 converged them, and any other method is a single point on those. RPBE has no dispersion term, so can put a state that dispersion binds, as it does a large adsorbed molecule, far too high. This sort missed our check against the temperatures at which chlorosilanes and TiCl₄ begin to etch fluoride powders, which tests only an order. Over 17 cases, the energy of an atom's whole removal from one flat face in r²SCAN+rVV10 put 28 of 38 like pairs (74%) in the measured order, where the mark was 75% and chance gives 50%. Those cases rest on seven slabs, and no other ligand or sort of surface was tested. With two or more ligands on the atom, one search alone can miss a far lower form. "], "members": [{"member": "AlF₃", "note": "[Al with 2 H] + SiH₄ → [Al with 3 H] + SiH₃F. With 2 H, a form with a ligand on a neighbouring atom may lie lower. With 2 H, 1 H lies under the surface, and no way there was calculated. So that state's energy isn't that of binding on top. With 3 H, a form with a ligand on a neighbouring atom may lie lower. With 3 H, 1 H lies under the surface, and no way there was calculated. So that state's energy isn't that of binding on top.", "r²SCAN+rVV10": 1.23, "HSE06-D3(BJ)": 1.1, "rev-vdW-DF2": 1.07, "RPBE": 0.89, "ωB97M-V": 1.2}, {"member": "GaF₃", "note": "[Ga with 2 H] + SiH₄ → [Ga with 3 H] + SiH₃F. By a learned potential, the surface with 3 H on its Ga atom and 3 F fewer is metastable by about 3.1 eV.", "r²SCAN+rVV10": 0.24, "HSE06-D3(BJ)": 0.12, "rev-vdW-DF2": 0.03, "RPBE": -0.14, "ωB97M-V": 0.24}], "agreement": {"margin": 0.03, "all methods but RPBE": {"on_each_member's_sign": {"agree": 1, "disagree": 0, "too_close_to_tell": 1}, "on_each_pair's_order": {"agree": 1, "disagree": 0}}, "all methods": {"on_each_member's_sign": {"agree": 1, "disagree": 1}, "on_each_pair's_order": {"agree": 1, "disagree": 0}}, "HSE06-D3(BJ) against r²SCAN+rVV10": {"on_each_member's_sign": {"agree": 2, "disagree": 0}, "on_each_pair's_order": {"agree": 1, "disagree": 0}, "mean_difference": -0.125, "mean_absolute_difference_as_percent_of_the_mean_size": 17.0, "mean_absolute_difference_in_changes_between_members_as_percent_of_their_mean_size": 1.0}, "rev-vdW-DF2 against r²SCAN+rVV10": {"on_each_member's_sign": {"agree": 1, "disagree": 0, "too_close_to_tell": 1}, "on_each_pair's_order": {"agree": 1, "disagree": 0}, "mean_difference": -0.185, "mean_absolute_difference_as_percent_of_the_mean_size": 25.2, "mean_absolute_difference_in_changes_between_members_as_percent_of_their_mean_size": 5.1}, "ωB97M-V against r²SCAN+rVV10": {"on_each_member's_sign": {"agree": 2, "disagree": 0}, "on_each_pair's_order": {"agree": 1, "disagree": 0}, "mean_difference": -0.015, "mean_absolute_difference_as_percent_of_the_mean_size": 2.0, "mean_absolute_difference_in_changes_between_members_as_percent_of_their_mean_size": 3.0}, "RPBE against r²SCAN+rVV10": {"on_each_member's_sign": {"agree": 1, "disagree": 1}, "on_each_pair's_order": {"agree": 1, "disagree": 0}, "mean_difference": -0.36, "mean_absolute_difference_as_percent_of_the_mean_size": 49.0, "mean_absolute_difference_in_changes_between_members_as_percent_of_their_mean_size": 4.0}}}, {"quantity": "the energy of the whole removal from this site by that reagent, in eV", "methods_and_checks": ["A model of a step in thermal atomic layer etching. Materials and reagents are varied systematically, so this pair needn't be a known or workable etch. Each value is the energy of its equation's right side less the left, so a large positive one is a very unfavourable step. What isn't in square brackets is a gas. Each gas is the one written molecule, though some would condense or form dimers, as those of Al and Ga do strongly. Plane-wave PAW DFT, with no zero-point terms. Learned potentials proposed the structures, r²SCAN+rVV10 converged them, and any other method is a single point on those. RPBE has no dispersion term, so can put a state that dispersion binds, as it does a large adsorbed molecule, far too high. This sort missed our check against the temperatures at which chlorosilanes and TiCl₄ begin to etch fluoride powders, which tests only an order. Over 17 cases, the energy of an atom's whole removal from one flat face in r²SCAN+rVV10 put 28 of 38 like pairs (74%) in the measured order, where the mark was 75% and chance gives 50%. Those cases rest on seven slabs, and no other ligand or sort of surface was tested. With two or more ligands on the atom, one search alone can miss a far lower form. "], "members": [{"member": "AlF₃", "note": "[surface] + 3 SiH₄ → [vacancy] + AlH₃ + 3 SiH₃F. In r²SCAN+rVV10 the vacancy can heal by 0.7 eV.", "r²SCAN+rVV10": 7.57, "HSE06-D3(BJ)": 7.05, "rev-vdW-DF2": 6.56, "RPBE": 5.12, "ωB97M-V": 7.2}, {"member": "GaF₃", "note": "[surface] + 3 SiH₄ → [vacancy] + GaH₃ + 3 SiH₃F. In r²SCAN+rVV10 the vacancy can heal by 1.1 eV.", "r²SCAN+rVV10": 3.24, "HSE06-D3(BJ)": 2.75, "rev-vdW-DF2": 2.28, "RPBE": 1.01, "ωB97M-V": 2.89}], "agreement": {"margin": 0.03, "all methods but RPBE": {"on_each_member's_sign": {"agree": 2, "disagree": 0}, "on_each_pair's_order": {"agree": 1, "disagree": 0}}, "all methods": {"on_each_member's_sign": {"agree": 2, "disagree": 0}, "on_each_pair's_order": {"agree": 1, "disagree": 0}}, "HSE06-D3(BJ) against r²SCAN+rVV10": {"on_each_member's_sign": {"agree": 2, "disagree": 0}, "on_each_pair's_order": {"agree": 1, "disagree": 0}, "mean_difference": -0.505, "mean_absolute_difference_as_percent_of_the_mean_size": 9.3, "mean_absolute_difference_in_changes_between_members_as_percent_of_their_mean_size": 0.7}, "rev-vdW-DF2 against r²SCAN+rVV10": {"on_each_member's_sign": {"agree": 2, "disagree": 0}, "on_each_pair's_order": {"agree": 1, "disagree": 0}, "mean_difference": -0.985, "mean_absolute_difference_as_percent_of_the_mean_size": 18.2, "mean_absolute_difference_in_changes_between_members_as_percent_of_their_mean_size": 1.2}, "ωB97M-V against r²SCAN+rVV10": {"on_each_member's_sign": {"agree": 2, "disagree": 0}, "on_each_pair's_order": {"agree": 1, "disagree": 0}, "mean_difference": -0.36, "mean_absolute_difference_as_percent_of_the_mean_size": 6.7, "mean_absolute_difference_in_changes_between_members_as_percent_of_their_mean_size": 0.5}, "RPBE against r²SCAN+rVV10": {"on_each_member's_sign": {"agree": 2, "disagree": 0}, "on_each_pair's_order": {"agree": 1, "disagree": 0}, "mean_difference": -2.34, "mean_absolute_difference_as_percent_of_the_mean_size": 43.3, "mean_absolute_difference_in_changes_between_members_as_percent_of_their_mean_size": 5.1}}}]}